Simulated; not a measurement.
{"formula": "Cs5PtO2Se", "space_group": "P4/mmm", "property": "refractive index and optical absorption", "method": {"name": "r²SCAN+rVV10 by independent particles, moved to HSE06's gap, without excitons, local fields, phonons or spin–orbit coupling", "program": "dft", "known_error": "We have no test on magnets, and in our tests on 54 other crystals with direct gaps over 1.2 eV, it missed the refractive index measured below the gap by 3% on average."}, "notes": ["Spin–orbit coupling, which is left out, may change the gap and this spectrum.", "The onsets share the error of HSE06's gap. In our one test on a magnet of a 4d or 5d metal HSE06's gap was about 2 eV wider than the measured one, and in 44 magnetic insulators of 3d metals it missed by 0.7 eV on average.", "The remaining notes are on the crystal's structure and ground state.", "Without a U, the gap in r²SCAN+rVV10 of a compound with moments on an open d shell can be several times too narrow.", "The magnetic orders were compared without spin–orbit coupling, which is strong on Pt, and can change which is lowest.", "r²SCAN+rVV10 can choose the wrong magnetic order, or give one to a crystal that really has none."], "caution": "Some of these results are doubtful; see the notes after them.", "structure": {"cell": {"a": 5.826, "c": 9.57}, "sites": [["Cs", "1a", 0, 0, 0], ["Cs", "4i", 0, 0.5, 0.2656], ["Pt", "1b", 0, 0, 0.5], ["O", "2g", 0, 0, 0.2985], ["Se", "1c", 0.5, 0.5, 0]], "relaxed_in": "r²SCAN+rVV10", "starting_structure": "a calculated one from the Alexandria database"}, "values": {"refractive_index_at_long_wavelengths": 1.9, "electronic_permittivity": 3.63, "refractive_index_at_589_nm": 2.0, "refractive_index_at_589_nm_by_polarisation": {"across c": 1.95, "along c": 2.1}, "birefringence_at_long_wavelengths": 0.113, "birefringence_at_589_nm": 0.181, "abbe_number": null, "onset_of_direct_absorption_at_1_per_μm_eV": 2.59, "onset_above_band_gap_eV": 1.11, "onset_of_direct_absorption_at_10_per_μm_eV": 2.63, "direct_absorption_at_589_nm_per_μm": 0.023, "efficiency_of_an_ideal_solar_cell_0.5_μm_thick_by_direct_absorption_percent": 5.2}, "ground_state": {"method": "r²SCAN+rVV10", "program": "dft", "energy_above_hull_meV_per_atom": 3, "magnetic_order": "antiferromagnetic"}, "notes_on_the_results": {"notes": ["Every transition is moved up by 1.29 eV, which makes the least direct gap 1.57 eV, as in HSE06. The band gap in HSE06 is 1.48 eV, and without phonons nothing is absorbed between the two.", "The transition across r²SCAN+rVV10's least direct gap is forbidden or nearly so: its Kane energy 2|p|²/m is under 0.01 eV. No transition at that point up to 3.0 eV higher has a mean Kane energy of 1 eV.", "Direct absorption that is under 1 per μm, but can still matter in a thick piece, begins at the least direct gap of 1.57 eV.", "Some polarisation reaches 1 per μm at 2.32 eV, but from 2.74 to 3.06 eV none does, and only at 3.76 eV do they all. By axis, it is first reached at 2.59 eV across c and 2.32 eV along c. In between, the strongest absorption falls back to 0.18 per μm, at 2.98 eV.", "Up to 9 eV, the mean ε₂, smoothed by 0.1 eV, has peaks of 0.63 at 2.7 eV, 4.7 at 4.1 eV and 4.6 at 6.0 eV.", "Light of 589 nm lies above the direct gap, so the index there is the real part of a complex one, which we haven't tested and which can change fast with the wavelength. The mean index rises by 0.1723 from 656 to 486 nm, for an Abbe number of 5.8, which doesn't count, since the crystal absorbs at or near those wavelengths.", "Sunlight (AM1.5G) offers 29.7 mA/cm² above the band gap of 1.48 eV, of which a film 500 nm thick on a mirror, with no reflection at its front, absorbs 4.9 by direct transitions. With only the radiative loss of a perfect absorber with that gap, a film's efficiency would be 5.2%. That is as uncertain as the absorption near the edge.", "The shift exceeds the gap that it corrects, so the strength of the absorption near the edge is uncertain. Where that absorption is strong, the index is uncertain too, even at long wavelengths. In a magnet one shift for all transitions is crude, and those within an ion's own shell, which colour many such crystals, are missing. Its magnetic order, with its orbitals, has less symmetry than the given structure, and so adds to any difference between polarisations. Domains, or warmth, would average that part out. If p, d or f levels of Pt form a band edge, spin–orbit coupling mixes them, which can brighten a weak or forbidden transition, though not one that parity forbids, and can shrink the spread between polarisations.", "The order of its spins splits polarisations that the given structure makes alike, so the spread of the onsets is unsure, and the birefringence may owe something to that order.", "A weaker band lies below the main absorption, and the onset at 1 per μm may be either's.", "HSE06 can hold up moments and open a false gap in a compound of a 4d or 5d metal that is really a metal, as many ruthenates and molybdates are.", "The remaining notes are on the crystal's structure and ground state.", "In its magnetic order, a distortion strains the crystal by up to 0.4% and shifts atoms by up to 0.05 Å, which is averaged out in the structure that is given."]}, "run_times": {"this_property": ["HSE06 single point with band energies (18 atoms, 18 k-points, bands at 7 k-points, spin-polarised): 45 s on 32 vCPUs (Intel Xeon).", "r²SCAN+rVV10 single point with independent-particle optics (18 atoms, 192 k-points, 96-point k-mesh for the optics, 211 bands, k·p interpolation between the k-points, spin-polarised): 2.0 min on 16 vCPUs (Intel Xeon).", "r²SCAN+rVV10 single point with independent-particle optics (18 atoms, 192 k-points, 1 k-point for the optics, 35 empty bands, spin-polarised): 1.8 min on 16 vCPUs (Intel Xeon).", "Together these used 85 vCPU-minutes."]}}